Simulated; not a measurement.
{"formula": "La2ZnInSe5", "space_group": "Cmc2_1", "property": "orbital make-up of the electronic states", "method": {"name": "r²SCAN+rVV10, with Löwdin's projections of the states", "program": "our DFT code", "known_error": "In our tests on 61 crystals, our DFT code and VASP agreed within 0.05 eV on a centre and 1 point on a share nine times in ten, but another choice of orbitals often changes a share by 10 to 60% of itself, and typically moves a centre by 0.1 eV, or by 0.3 for an early metal's d and 0.7 for a metal's p."}, "notes": ["Our DFT code projects the states on free atoms' orbitals, made orthogonal by Löwdin's method, and our own script averages over energy, so counts and shares are approximate.", "A shell's centre is the mean energy of the middle 80% of its filled states, over all its element's atoms, and its marks are the means around their 10% and 90% points. Its count includes its share of the bonds, so a formally empty shell has one too.", "In our tests against measurement (in arXiv:1505.05245 and arXiv:2007.11150), r²SCAN put the d states of Zn and Cd 1.6 to 3.2 eV too high.", "Energies are from the Fermi level, and states are counted down to −12 eV, or −17 for La 5d, Zn 3d, In 5s, In 5p and Se 4p. A shell may have gaps between its marks, so its centre is a mean and needn't be a level. Weight in a distant band can pull a mark far out, and the centre too.", "Densities of states are of both spins, and are converged to about 5%, except beside narrow peaks and in dips. Those at the Fermi level are averaged over about 0.1 eV, so beside a steep edge they take in its tail.", "The rest of the states lies in shells that aren't named, such as most elements' outer s, or in no orbital, as between the atoms. Most metals' empty p shells aren't projected on, so their neighbours' counts and shares take in part of that weight.", "The d shell of La is wide enough to take in part of the neighbours' states, so its weight in the filled states and at the Fermi level can be too high.", "The f shell of La is empty in the free atom, so its count is mixed in from other states, and its weight in the filled states and at the Fermi level depends much on the projection.", "These states are calculated without spin–orbit coupling, which would split In 5p and Se 4p."], "caution": "The crystal's structure or ground state is in some doubt; see the notes after the results.", "structure": {"cell": {"a": 4.132, "b": 17.488, "c": 12.509}, "sites": [["La", "4a", 0, 0.1157, 0], ["La", "4a", 0, 0.1283, 0.3543], ["Zn", "4a", 0, 0.454, 0.2694], ["In", "4a", 0, 0.1841, 0.6578], ["Se", "4a", 0, 0.0127, 0.6784], ["Se", "4a", 0, 0.2921, -0.0003], ["Se", "4a", 0, 0.3173, 0.3313], ["Se", "4a", 0, 0.3423, 0.6762], ["Se", "4a", 0, 0.4879, 0.9452]], "relaxed_in": "r²SCAN+rVV10", "starting_structure": "a calculated one from the Alexandria database"}, "values": {"filled_shells": {"La 5d": {"electrons_per_atom": 1.8, "centre_eV": null, "lower_mark_eV": null, "upper_mark_eV": -1.9}, "La 4f": {"electrons_per_atom": 0.2, "centre_eV": -2.72, "lower_mark_eV": -4.3, "upper_mark_eV": -0.9}, "Zn 3d": {"electrons_per_atom": 10.0, "centre_eV": -7.92, "lower_mark_eV": -8.1, "upper_mark_eV": -7.6}, "In 5s": {"electrons_per_atom": 1.4, "centre_eV": -4.65, "lower_mark_eV": -8.8, "upper_mark_eV": -0.2}, "In 5p": {"electrons_per_atom": 1.4, "centre_eV": null, "lower_mark_eV": null, "upper_mark_eV": -2.7}, "Se 4p": {"electrons_per_atom": 4.6, "centre_eV": -3.5, "lower_mark_eV": -5.7, "upper_mark_eV": -2.0}}, "states_at_the_fermi_level_per_eV_per_atom": 0.37, "mean_states_per_eV_per_atom_in_ranges_from_the_fermi_level": {"−1.5 to 0 eV": 0.085, "−0.3 to 0 eV": 0.25, "0 to 0.3 eV": 0.37, "0 to 1.5 eV": 0.47}, "shares_at_the_fermi_level_percent": {"In 5s": 33, "Se 4p": 32, "La 5d": 19, "La 4f": 6, "In 5p": 2, "the rest": 7}, "states_at_the_fermi_level_per_eV_per_atom_of_its_element": {"La 5d": 0.32, "La 4f": 0.1, "Zn 3d": 0.002, "In 5s": 1.1, "In 5p": 0.07, "Se 4p": 0.21}}, "ground_state": {"method": "r²SCAN+rVV10", "program": "our DFT code", "energy_above_hull_meV_per_atom": 81, "magnetic_order": "none"}, "notes_on_the_results": {"notes": ["Part of La 5d lies far down, among the s bands, which pull its lower mark down to −12.1 eV, and can pull its centre too, which comes out at −4.39 eV, so neither is given as a value.", "Part of In 5p lies far down, among the s bands, which pull its lower mark down to −13.8 eV, and can pull its centre too, which comes out at −6.12 eV, so neither is given as a value.", "Within 1.5 eV of the Fermi level the density of states, per eV and atom and averaged over about 0.1 eV, is highest (3.35) at the upper end of that range. Unaveraged, it is under 0.002, as in a gap or a very light band, from about −1.27 to −0.82 eV.", "The remaining notes are on the crystal's structure and ground state.", "The crystal's relaxation moved far from the starting structure."]}, "run_times": {"this_property": ["Our DFT code, r²SCAN+rVV10 single point with density of states (18 atoms, 243 k-points, 1,536-point k-mesh for the density of states): 10 min on 16 vCPUs (Intel Xeon)."]}}